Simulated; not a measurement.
{"formula": "Ni3InAs", "space_group": "Pbcm", "property": "Bader charges", "method": {"name": "r²SCAN, with Bader's analysis of the density", "program": "our DFT code", "known_error": "In our tests on over 100 crystals, our DFT code's and VASP's mean charges of an element differed by 0.01 e in the median, and by about 0.3 e at most, in perchlorates, where our DFT code's match a calculation with all the electrons."}, "notes": ["Sites are numbered by element in the order of the structure's list, and are given only where an element's atoms differ by 0.05 e or more.", "A Bader charge is not an oxidation state: in a salt it's usually smaller, and in an alloy it also counts how the atoms share the space.", "Our own script averages the atoms' charges, and gives any maximum of the density on a bond between two like atoms of a non-metal or metalloid to those atoms.", "Electrons between the atoms, as in an electride, count as an atom's unless the density has a maximum there."], "caution": "The crystal's structure or ground state is in some doubt; see the notes after the results.", "values": {"mean_charges_e": {"Ni": -0.08, "In": 0.5, "As": -0.25}, "charges_of_unlike_sites_e": {"Ni1": -0.06, "Ni2": -0.24, "Ni3": 0.05}, "mean_basin_volumes_Å3": {"Ni": 11.6, "In": 18.0, "As": 15.5}}, "structure": {"cell": {"a": 8.269, "b": 6.571, "c": 5.036}, "sites": [["Ni", "4c", 0.1364, 0.25, 0], ["Ni", "4c", 0.655, 0.25, 0], ["Ni", "4d", 0.1062, 0.586, 0.25], ["In", "4d", 0.4013, 0.3975, 0.25], ["As", "4d", 0.153, 0.9435, 0.25]], "relaxed_in": "r²SCAN", "starting_structure": "a calculated one from the Materials Cloud three-dimensional crystals database, as copied in the data set Massive Atomic Diversity"}, "ground_state": {"method": "r²SCAN", "program": "our DFT code", "energy_above_hull_meV_per_atom": 24, "magnetic_order": "none"}, "notes_on_the_results": {"notes": ["The remaining notes are on the crystal's structure and ground state.", "Another structure of this formula, one from OQMD in space group P2_1/m, lies 6 meV per atom below the crystal."]}, "run_times": {"this_property": ["Our DFT code, r²SCAN single point with Bader charges (20 atoms, 320 k-points): 39 s on 16 vCPUs (AMD EPYC)."]}}